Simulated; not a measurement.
{"formula": "RbNaCo2Cl6", "space_group": "C2/c", "property": "Bader charges", "method": {"name": "r²SCAN+U+rVV10 (U = 2.3 eV on Co), with Bader's analysis of the density", "program": "our DFT code", "known_error": "In our tests on over 100 crystals, our DFT code's and VASP's mean charges of an element differed by 0.01 e in the median, and by about 0.3 e at most, in perchlorates, where our DFT code's match a calculation with all the electrons."}, "notes": ["Sites are numbered by element in the order of the structure's list, and are given only where an element's atoms differ by 0.05 e or more.", "A Bader charge is not an oxidation state: in a salt it's usually smaller, and in an alloy it also counts how the atoms share the space.", "Our own script averages the atoms' charges, and gives any maximum of the density on a bond between two like atoms of a non-metal or metalloid to those atoms.", "The remaining notes are on the crystal's structure and ground state.", "In our tests on five chlorides and bromides, the gap in r²SCAN with a U was up to 1.5 eV too narrow.", "r²SCAN+U+rVV10 can choose the wrong magnetic order, or give one to a crystal that really has none."], "caution": "The crystal's structure or ground state is in some doubt; see the notes after the results.", "values": {"mean_charges_e": {"Rb": 0.87, "Na": 0.9, "Co": 1.22, "Cl": -0.7}, "charges_of_unlike_sites_e": {"Cl1": -0.74, "Cl2": -0.72, "Cl3": -0.65}, "mean_basin_volumes_Å3": {"Rb": 27.4, "Na": 10.8, "Co": 12.6, "Cl": 31.0}}, "structure": {"cell": {"a": 14.459, "b": 11.48, "c": 6.055, "beta": 96.75}, "sites": [["Rb", "4e", 0, 0.1294, 0.25], ["Na", "4e", 0, 0.6093, 0.25], ["Co", "8f", 0.2493, 0.4252, 0.0791], ["Cl", "8f", 0.1024, 0.3879, 0.1568], ["Cl", "8f", 0.1129, 0.144, 0.7633], ["Cl", "8f", 0.2579, 0.3843, 0.7064]], "relaxed_in": "r²SCAN+U+rVV10 (U = 2.3 eV on Co)", "starting_structure": "a calculated one from the Alexandria database"}, "ground_state": {"method": "r²SCAN+U+rVV10", "program": "our DFT code", "energy_above_hull_meV_per_atom": 76, "magnetic_order": "antiferromagnetic"}, "notes_on_the_results": {"notes": ["The remaining notes are on the crystal's structure and ground state.", "The crystal's relaxation moved far from the starting structure."]}, "run_times": {"this_property": ["Our DFT code, r²SCAN+U+rVV10 single point with Bader charges (20 atoms, 80 k-points, spin-polarised): 75 s on 16 vCPUs (Intel Xeon)."]}}